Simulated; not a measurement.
{"formula": "Y3RuZn8", "space_group": "R3m", "property": "orbital make-up of the electronic states", "method": {"name": "r²SCAN, with Löwdin's projections of the states", "program": "our DFT code", "known_error": "In our tests on 61 crystals, our DFT code and VASP agreed within 0.05 eV on a centre and 1 point on a share nine times in ten, but another choice of orbitals often changes a share by 10 to 60% of itself, and typically moves a centre by 0.1 eV, or by 0.3 for an early metal's d and 0.7 for a metal's p."}, "notes": ["Our DFT code projects the states on free atoms' orbitals, made orthogonal by Löwdin's method, and our own script averages over energy, so counts and shares are approximate.", "A shell's centre is the mean energy of the middle 80% of its filled states, over all its element's atoms, and its marks are the means around their 10% and 90% points. Its count includes its share of the bonds, so a formally empty shell has one too.", "In our tests against measurement (in arXiv:1505.05245 and arXiv:2007.11150), r²SCAN put the d states of Zn and Cd 1.6 to 3.2 eV too high.", "Energies are from the Fermi level, and states are counted down to −12 eV, or −17 for Y 4d and Zn 3d. A shell may have gaps between its marks, so its centre is a mean and needn't be a level. Weight in a distant band can pull a mark far out, and the centre too.", "Densities of states are of both spins, and are converged to about 5%, except beside narrow peaks and in dips. Those at the Fermi level are averaged over about 0.1 eV, so beside a steep edge they take in its tail.", "The rest of the states lies in shells that aren't named, such as most elements' outer s, or in no orbital, as between the atoms. Most metals' empty p shells aren't projected on, so their neighbours' counts and shares take in part of that weight.", "The d shell of Y is wide enough to take in part of the neighbours' states, so its weight in the filled states and at the Fermi level can be too high."], "structure": {"cell": {"a": 5.22, "c": 26.328}, "sites": [["Y", "3a", 0, 0, 0], ["Y", "3a", 0, 0, 0.1258], ["Y", "3a", 0, 0, 0.5169], ["Ru", "3a", 0, 0, 0.6245], ["Zn", "3a", 0, 0, 0.3165], ["Zn", "3a", 0, 0, 0.8184], ["Zn", "9b", 0.1676, 0.8324, 0.9044], ["Zn", "9b", 0.17, 0.83, 0.3965]], "relaxed_in": "r²SCAN", "starting_structure": "a calculated one from the Alexandria database"}, "values": {"filled_shells": {"Y 4d": {"electrons_per_atom": 2.7, "centre_eV": -1.99, "lower_mark_eV": -6.2, "upper_mark_eV": -0.4}, "Ru 4d": {"electrons_per_atom": 7.7, "centre_eV": -1.48, "lower_mark_eV": -3.0, "upper_mark_eV": -0.6}, "Zn 3d": {"electrons_per_atom": 9.9, "centre_eV": -7.44, "lower_mark_eV": -8.0, "upper_mark_eV": -7.0}}, "states_at_the_fermi_level_per_eV_per_atom": 0.4, "mean_states_per_eV_per_atom_in_ranges_from_the_fermi_level": {"−1.5 to 0 eV": 0.68, "−0.3 to 0 eV": 0.45, "0 to 0.3 eV": 0.4, "0 to 1.5 eV": 0.4}, "shares_at_the_fermi_level_percent": {"Y 4d": 46, "Ru 4d": 14, "Zn 3d": 2, "the rest": 38}, "states_at_the_fermi_level_per_eV_per_atom_of_its_element": {"Y 4d": 0.73, "Ru 4d": 0.69, "Zn 3d": 0.01}}, "ground_state": {"method": "r²SCAN", "program": "our DFT code", "energy_above_hull_meV_per_atom": 82, "magnetic_order": "none"}, "notes_on_the_results": {"notes": ["Within 1.5 eV of the Fermi level the density of states, per eV and atom and averaged over about 0.1 eV, is highest (0.99) at −1.15 eV. It stays above half of that from −1.88 to −0.58 eV, which reaches beyond those 1.5 eV. Within 1.5 eV of the Fermi level it is lowest (0.048) at +1.35 eV."]}, "run_times": {"this_property": ["Our DFT code, r²SCAN single point with density of states (12 atoms, 8×8×8 k-mesh, 15×15×15 k-mesh for the density of states): 38 s on 16 vCPUs (AMD EPYC)."]}}